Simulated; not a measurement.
{"formula": "SrTiSiO5", "space_group": "C2/c", "property": "electric field gradients and quadrupole couplings", "method": {"name": "r²SCAN", "program": "dft", "known_error": "In our tests on 74 crystals, 83 quadrupole couplings of various elements lay typically 10% from the measured ones, and within 25% four times in five, though small ones can be far off."}, "notes": ["The gradients are for atoms at rest. Vzz is the tensor's principal value of largest size. A coupling is the size of eQVzz/h, for the isotope's tabulated quadrupole moment Q (Stone, IAEA, INDC(NDS)-0833, 2021). A site's number counts its element's sites in the structure's order.", "The remaining notes are on the crystal's structure and ground state.", "In a wide-gap oxide of Ti, V, Nb, Ta, Mo or W, the gap in r²SCAN is typically 0 to 15% below the measured edge of absorption, by our tests."], "structure": {"cell": {"a": 6.701, "b": 8.917, "c": 7.115, "beta": 113.64}, "sites": [["Sr", "4e", 0, 0.3314, 0.25], ["Ti", "4a", 0, 0, 0], ["Si", "4e", 0, 0.6858, 0.25], ["O", "4e", 0, 0.0611, 0.25], ["O", "8f", 0.0929, 0.2091, 0.6133], ["O", "8f", 0.1892, 0.4262, 0.9047]], "relaxed_in": "r²SCAN", "starting_structure": "a calculated one from the Alexandria database"}, "values": {"sites": {"Sr": {"Vzz_1e21_V_per_m2": 10.5, "asymmetry": 0.44, "isotope": "87Sr", "quadrupole_coupling_size_MHz": 77.7, "highest_NQR_line_MHz": 12.7}, "Ti": {"Vzz_1e21_V_per_m2": -10.2, "asymmetry": 0.28, "Vzz_axis": "towards a neighbouring O", "isotope": "49Ti", "quadrupole_coupling_size_MHz": 61.2, "highest_NQR_line_MHz": 13.0}, "Si": {"Vzz_1e21_V_per_m2": -0.63, "asymmetry": 0.59}, "O1": {"Vzz_1e21_V_per_m2": 0.41, "asymmetry": 0.01, "isotope": "17O", "quadrupole_coupling_size_MHz": 0.256, "highest_NQR_line_MHz": 0.077}, "O2": {"Vzz_1e21_V_per_m2": 5.66, "asymmetry": 0.18, "isotope": "17O", "quadrupole_coupling_size_MHz": 3.5, "highest_NQR_line_MHz": 1.04}, "O3": {"Vzz_1e21_V_per_m2": 5.94, "asymmetry": 0.13, "isotope": "17O", "quadrupole_coupling_size_MHz": 3.68, "highest_NQR_line_MHz": 1.1}}}, "ground_state": {"method": "r²SCAN", "program": "dft", "energy_above_hull_meV_per_atom": 4, "magnetic_order": "none"}, "run_times": {"this_property": ["r²SCAN single point with electric field gradients (16 atoms, 245 k-points): 7 s on 16 vCPUs (AMD EPYC)."]}}